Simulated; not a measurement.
{"material": "amorphous Ba₀.₇Si₀.₃O₁.₃ on 4H-SiC", "family": "amorphous insulators on GaN and silicon carbide", "design": {"channel": "4H-SiC", "host": "Ba", "guest": "Si", "share": 0.3, "nitrogen": 0}, "what": "one cell of amorphous Ba₀.₇Si₀.₃O₁.₃", "formula": "Ba30O56Si13", "method": "Quenched from the melt with the learned potential PET-MAD, which also gave the vibrations, and relaxed with its cell in r²SCAN (our DFT code). The gap with vibrations is from one snapshot, so its difference from the gap at rest is noisy. A gap is at Γ. It passes over one filled level for every 20 anions, and up to as many empty ones that are spread over fewer than ten atoms. Our DFT code is version 0.2.0, and VASP is version 6.6.1, in our patched build r10. PET-MAD gives forces in two ways, as the gradient of its energy and by a quicker direct prediction, which needn't agree with it. This cell was quenched with the gradient, and the glasses in the method's own check against measurements with the direct forces. The optical permittivity is from r²SCAN in VASP.", "check_against_measurements": {"summary": "Barriers for holes were compared with 18 photoemission values from three groups, mostly of simple oxides on GaN. A change of insulator within one group's values was 0.63 eV off, against 1.03 eV for predicting no change, but among the metal oxides alone it was hardly better than predicting no change. Barriers for electrons failed the same check (1.6 eV off, no better than no change), and oxynitrides, the interface's own dipole and the other properties are unchecked.", "properties": {"barrier for holes": {"bar": "missed, with an error in a change of 0.63 eV, where 0.5 was allowed and predicting no change gives 1.03", "least_change_taken_as_resolved": "0.65 eV"}}, "failed": {"barrier for electrons": "an error in a change of 1.63 eV, against a bar of 0.50 and 1.60 for predicting no change"}}, "known_limit": "Against 12 measured cases on GaN and SiC, ten of this method's conduction edges were within about 0.8 eV, as often high as low. MgO's was about 3 eV too low, and that of an oxide of Al and Ti 1.5 eV too high. So a change in the barrier for electrons between insulators was no better than predicting none.", "caveats": ["By our own rule, a cell is partly crystallised if its cations' strongest Bragg peak is over half a perfect crystal's. Glassy ones have 0.15 to 0.4 of it, and some lie between.", "The hybrid's gaps of these glasses can miss those of real films by about 2 eV either way. Silica's is 9.9 eV against a measured 8.9 (Afanas'ev and Stesmans, 2000), and MgO's barriers on GaN are 2.3 eV for holes and 0.1 for electrons, against a measured 1.2 and 2.8 (Supardan and colleagues, 2019)."], "quench_ps": 13.8, "partly_crystallised": false, "density_g_cm3": 4.667, "optical_permittivity_zz": 2.979, "gap_ev": {"r2scan": 3.497, "hse06": 4.402, "dielectric_dependent_pbe0": 5.847, "dielectric_dependent_pbe0_with_vibrations": 5.466}, "cations": {"Ba": {"anions_around": 5.967, "median_bond_angstrom": 2.739}, "Si": {"anions_around": 4.0, "median_bond_angstrom": 1.638}}, "largest_force_left_ev_angstrom": 0.14, "structure_from_learned_potential": {"lattice_angstrom": [[12.51, 0.0, 0.0], [0.0, 12.51, 0.0], [0.0, 0.0, 12.51]], "sites_fractional": [["Si", 0.2166, 0.8761, 0.607], ["Si", 0.5222, 0.5803, 0.2731], ["O", 0.1832, 0.3261, 0.1732], ["Ba", 0.1321, 0.9228, 0.2858], ["Ba", 0.8436, 0.9282, 0.3422], ["O", 0.1958, 0.9118, 0.4814], ["Ba", 0.7442, 0.1974, 0.3725], ["Ba", 0.3289, 0.7553, 0.4008], ["O", 0.4915, 0.6475, 0.9457], ["O", 0.8901, 0.1875, 0.9574], ["Ba", 0.0221, 0.0445, 0.6249], ["O", 0.2494, 0.5678, 0.5024], ["Si", 0.9761, 0.6238, 0.9897], ["Ba", 0.9311, 0.61, 0.2776], ["O", 0.822, 0.7187, 0.3937], ["O", 0.6286, 0.5074, 0.276], ["O", 0.0643, 0.6605, 0.0889], ["Si", 0.1255, 0.5649, 0.4618], ["O", 0.5652, 0.0006, 0.587], ["O", 0.7818, 0.6077, 0.6275], ["Ba", 0.6713, 0.7483, 0.9719], ["Ba", 0.4983, 0.3161, 0.3047], ["Si", 0.6909, 0.6685, 0.6976], ["O", 0.5, 0.1044, 0.8565], ["O", 0.109, 0.6631, 0.375], ["O", 0.8714, 0.3558, 0.6112], ["O", 0.5182, 0.4527, 0.0301], ["O", 0.328, 0.5621, 0.0542], ["Ba", 0.4428, 0.0041, 0.2267], ["O", 0.4155, 0.5081, 0.2989], ["Ba", 0.744, 0.1059, 0.0792], ["O", 0.8862, 0.5446, 0.0335], ["Ba", 0.4711, 0.2456, 0.0139], ["O", 0.1051, 0.8338, 0.6586], ["Ba", 0.0812, 0.3476, 0.6046], ["Ba", 0.4495, 0.521, 0.5263], ["Ba", 0.0249, 0.2658, 0.3169], ["Si", 0.2347, 0.2064, 0.1544], ["O", 0.9282, 0.7516, 0.9899], ["Ba", 0.0396, 0.0725, 0.0489], ["O", 0.2899, 0.2449, 0.6645], ["O", 0.3072, 0.7815, 0.6168], ["Ba", 0.537, 0.2296, 0.6291], ["Ba", 0.1852, 0.6346, 0.7098], ["Ba", 0.7486, 0.4737, 0.4658], ["Ba", 0.3032, 0.7838, 0.0347], ["O", 0.0389, 0.5884, 0.8841], ["O", 0.3412, 0.3097, 0.8619], ["O", 0.6424, 0.242, 0.1747], ["O", 0.2193, 0.4333, 0.7451], ["O", 0.961, 0.8192, 0.196], ["O", 0.221, 0.1803, 0.0266], ["O", 0.4922, 0.1318, 0.4299], ["O", 0.523, 0.6723, 0.3642], ["O", 0.0497, 0.5723, 0.5694], ["O", 0.8782, 0.0992, 0.2324], ["Ba", 0.2273, 0.5155, 0.2311], ["Ba", 0.2762, 0.0996, 0.8346], ["O", 0.5433, 0.0257, 0.0505], ["O", 0.8724, 0.9449, 0.5414], ["Ba", 0.1654, 0.3932, 0.9479], ["O", 0.1052, 0.8725, 0.0504], ["O", 0.618, 0.9229, 0.8787], ["O", 0.4543, 0.9211, 0.4259], ["Si", 0.3188, 0.3492, 0.7391], ["Si", 0.4577, 0.5675, 0.0436], ["Si", 0.7949, 0.2695, 0.6703], ["O", 0.3604, 0.1993, 0.1887], ["O", 0.7366, 0.1883, 0.5885], ["Si", 0.0155, 0.7887, 0.0846], ["O", 0.873, 0.1844, 0.7421], ["O", 0.4071, 0.9231, 0.9137], ["O", 0.0901, 0.1792, 0.4908], ["O", 0.5692, 0.6388, 0.6574], ["O", 0.3031, 0.8569, 0.2175], ["O", 0.5772, 0.3669, 0.4837], ["O", 0.8432, 0.3787, 0.3087], ["Ba", 0.9292, 0.7489, 0.5709], ["Ba", 0.7451, 0.4142, 0.1394], ["O", 0.5069, 0.6326, 0.1512], ["O", 0.2606, 0.9848, 0.6654], ["Si", 0.5406, 0.0132, 0.4591], ["O", 0.1651, 0.1178, 0.2221], ["Ba", 0.8739, 0.4888, 0.7826], ["O", 0.7108, 0.3322, 0.7482], ["Ba", 0.7399, 0.9996, 0.6938], ["Ba", 0.2798, 0.1114, 0.498], ["Si", 0.9553, 0.2073, 0.8466], ["Ba", 0.561, 0.4778, 0.8225], ["O", 0.7036, 0.797, 0.6834], ["O", 0.0501, 0.1181, 0.8358], ["O", 0.0019, 0.3276, 0.8335], ["O", 0.709, 0.6271, 0.8211], ["Ba", 0.6491, 0.7831, 0.4691], ["O", 0.4259, 0.4057, 0.692], ["O", 0.0967, 0.4538, 0.3982], ["Si", 0.518, 0.9946, 0.9257], ["Ba", 0.4749, 0.8529, 0.7131], ["O", 0.6474, 0.9928, 0.3839]]}, "structure_after_r2scan": {"lattice_angstrom": [[13.218, 0.017, 0.506], [0.017, 12.53, -0.008], [0.506, -0.008, 11.579]], "sites_fractional": [["Si", 0.2374, 0.8891, 0.5905], ["Si", 0.536, 0.5553, 0.2739], ["O", 0.147, 0.2834, 0.1536], ["Ba", 0.1267, 0.8772, 0.2886], ["Ba", 0.8503, 0.9367, 0.3359], ["O", 0.234, 0.9166, 0.453], ["Ba", 0.7462, 0.2085, 0.3905], ["Ba", 0.3607, 0.7387, 0.3744], ["O", 0.451, 0.6256, 0.9462], ["O", 0.8791, 0.2143, 0.9904], ["Ba", 0.0149, 0.0454, 0.6409], ["O", 0.2381, 0.5763, 0.4758], ["Si", 0.0215, 0.6499, 0.9899], ["Ba", 0.9421, 0.5939, 0.2723], ["O", 0.8352, 0.7298, 0.3802], ["O", 0.6378, 0.4893, 0.2403], ["O", 0.0541, 0.7272, 0.1037], ["Si", 0.1155, 0.5804, 0.4649], ["O", 0.586, 0.9856, 0.5436], ["O", 0.7823, 0.6384, 0.6294], ["Ba", 0.6009, 0.7549, 0.9794], ["Ba", 0.5163, 0.2945, 0.273], ["Si", 0.6764, 0.6618, 0.7085], ["O", 0.5055, 0.0706, 0.8182], ["O", 0.0806, 0.688, 0.3986], ["O", 0.863, 0.3514, 0.5986], ["O", 0.464, 0.4306, 0.0463], ["O", 0.3069, 0.563, 0.1058], ["Ba", 0.3951, 0.9985, 0.201], ["O", 0.4371, 0.4832, 0.319], ["Ba", 0.7288, 0.0798, 0.0935], ["O", 0.9437, 0.5569, 0.0276], ["Ba", 0.4213, 0.2412, 0.9645], ["O", 0.126, 0.857, 0.6501], ["Ba", 0.0856, 0.3586, 0.6246], ["Ba", 0.4431, 0.4898, 0.545], ["Ba", 0.0051, 0.2769, 0.3463], ["Si", 0.2266, 0.1851, 0.1761], ["O", 0.9709, 0.7592, 0.9314], ["Ba", 0.0167, 0.0996, 0.0928], ["O", 0.311, 0.2909, 0.5978], ["O", 0.3196, 0.7908, 0.6047], ["Ba", 0.518, 0.1973, 0.6113], ["Ba", 0.2019, 0.6476, 0.7061], ["Ba", 0.7276, 0.4809, 0.4664], ["Ba", 0.279, 0.7523, 0.012], ["O", 0.1229, 0.6104, 0.9171], ["O", 0.2647, 0.2572, 0.8315], ["O", 0.6849, 0.2414, 0.19], ["O", 0.2476, 0.4473, 0.7424], ["O", 0.9326, 0.9054, 0.1141], ["O", 0.27, 0.1308, 0.0539], ["O", 0.491, 0.1068, 0.3952], ["O", 0.5474, 0.6378, 0.3806], ["O", 0.0553, 0.5765, 0.5966], ["O", 0.8967, 0.1229, 0.2692], ["Ba", 0.2585, 0.439, 0.2744], ["Ba", 0.215, 0.0564, 0.858], ["O", 0.5223, 0.083, 0.0474], ["O", 0.8725, 0.9473, 0.5563], ["Ba", 0.1449, 0.4011, 0.9524], ["O", 0.1132, 0.9083, 0.9954], ["O", 0.6471, 0.9561, 0.9224], ["O", 0.4996, 0.8937, 0.3669], ["Si", 0.3129, 0.3361, 0.7294], ["Si", 0.4267, 0.5537, 0.0626], ["Si", 0.7939, 0.2803, 0.6924], ["O", 0.322, 0.2319, 0.2423], ["O", 0.7153, 0.2012, 0.6343], ["Si", 0.0141, 0.8393, 0.0333], ["O", 0.8707, 0.1934, 0.7575], ["O", 0.4516, 0.902, 0.9507], ["O", 0.0896, 0.1901, 0.5185], ["O", 0.5887, 0.5888, 0.6542], ["O", 0.2906, 0.8296, 0.2], ["O", 0.576, 0.3513, 0.4795], ["O", 0.8549, 0.4022, 0.3074], ["Ba", 0.9387, 0.7548, 0.5661], ["Ba", 0.7861, 0.3915, 0.1139], ["O", 0.4972, 0.619, 0.1576], ["O", 0.2833, 0.9947, 0.6531], ["Si", 0.56, 0.9993, 0.4067], ["O", 0.1701, 0.0915, 0.2552], ["Ba", 0.8729, 0.5148, 0.783], ["O", 0.7429, 0.3606, 0.7922], ["Ba", 0.7244, 0.9994, 0.7023], ["Ba", 0.2692, 0.1303, 0.462], ["Si", 0.9421, 0.2261, 0.8654], ["Ba", 0.5711, 0.461, 0.8396], ["O", 0.6427, 0.7873, 0.7074], ["O", 0.0351, 0.1391, 0.8542], ["O", 0.9872, 0.3464, 0.8409], ["O", 0.6951, 0.622, 0.8406], ["Ba", 0.6587, 0.7724, 0.4627], ["O", 0.4331, 0.3533, 0.7515], ["O", 0.0829, 0.4741, 0.3938], ["Si", 0.5313, 0.004, 0.9342], ["Ba", 0.4624, 0.8882, 0.6993], ["O", 0.6693, 0.0073, 0.3277]]}, "run_times": ["r²SCAN and HSE06 on the channel's crystal in our DFT code (8 atoms): 8 s on 16 vCPUs (Intel Xeon).", "melt and quench of the insulator on the channel with PET-MAD, 10 runs (272 atoms): 1,048 to 2,804 s each on 16 vCPUs (AMD EPYC, Intel Xeon).", "r²SCAN relaxation of the stack in our DFT code, 10 runs (368 atoms): 197 to 683 s each on 16 vCPUs (AMD EPYC, Intel Xeon).", "melt, quench and vibrations of the glass with PET-MAD, on its energy's gradient, 6 runs (99 atoms): 2,307 to 2,384 s each on 4 vCPUs (AMD EPYC).", "r²SCAN relaxation of the glass in our DFT code, 6 runs (99 atoms): 312 to 869 s each on 16 vCPUs (AMD EPYC, Intel Xeon).", "levels of the glass in our DFT code, once with HSE06 and twice with dielectric-dependent PBE0, 6 runs (99 atoms): 325 to 898 s each on 16 vCPUs (AMD EPYC, Intel Xeon)."]}